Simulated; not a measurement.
{"formula": "CuMn2Cl6", "space_group": "C2/m", "property": "altermagnetism and spin splitting", "method": {"name": "r²SCAN+U+rVV10 (U = 1.7 eV on Mn)", "program": "dft", "known_error": "Its classing of a given order agreed with a second analysis for all 137 antiferromagnets in our tests, so it is as sure as the calculated order and structure."}, "notes": ["These values belong to the calculated collinear order, which may well not be the real one, and another order would have others.", "In the calculated order, spins are opposed in all of the Mn–Mn pairs at 3.57 Å and in none of the Cu–Mn pairs at 3.60 Å. The real crystal's pattern can be another.", "The remaining notes are on the crystal's structure and ground state.", "r²SCAN binds monovalent Cu in halides too weakly against divalent Cu and the metal, by 0.3 to 0.5 eV for each Cu atom in our tests against measurement. So it makes the real CuCl, CuBr and CuI unstable, and halides with less Cu too stable.", "r²SCAN+U+rVV10 can choose the wrong magnetic order, or give one to a crystal that really has none."], "caution": "The crystal's structure or ground state is in some doubt; see the notes after the results.", "values": {"is_altermagnet": false, "largest_spin_moment_within_a_sphere_μB": 4.4}, "structure": {"cell": {"a": 6.348, "b": 10.896, "c": 6.101, "beta": 109.02}, "sites": [["Cu", "2a", 0, 0, 0], ["Mn", "4h", 0, 0.1752, 0.5], ["Cl", "4i", 0.2153, 0, 0.771], ["Cl", "8j", 0.2427, 0.1653, 0.2588]], "relaxed_in": "r²SCAN+U+rVV10 (U = 1.7 eV on Mn)", "starting_structure": "a calculated one from the Alexandria database"}, "ground_state": {"method": "r²SCAN+U+rVV10", "program": "dft", "energy_above_hull_meV_per_atom": 44, "magnetic_order": "antiferromagnetic"}, "notes_on_the_results": {"notes": ["It isn't an altermagnet, since a translation takes one spin's atoms to the other's, which makes the two spins' bands the same at every k-point. None of the orders that were searched is one.", "The remaining notes are on the crystal's structure and ground state.", "The crystal's relaxation moved far from the starting structure.", "The crystal's relaxation began in space group C2/c with 18 atoms in the primitive cell, and ended within 0.03 Å of the higher symmetry of space group C2/m.", "The crystal has moments on Cu, which has no U, and in our tests on such compounds the gap in r²SCAN+U+rVV10 was typically a third of HSE06's."]}}